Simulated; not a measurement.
{"formula": "Zr4Ag5", "space_group": "I4/mmm", "property": "electric field gradients and quadrupole couplings", "method": {"name": "r²SCAN", "program": "dft", "known_error": "In our tests on 74 crystals, 83 quadrupole couplings of various elements lay typically 10% from the measured ones, and within 25% four times in five, though small ones can be far off."}, "notes": ["The gradients are for atoms at rest. Vzz is the tensor's principal value of largest size. A coupling is the size of eQVzz/h, for the isotope's tabulated quadrupole moment Q (Stone, IAEA, INDC(NDS)-0833, 2021). A site's number counts its element's sites in the structure's order."], "caution": "Some of these results are doubtful; see the notes after them.", "structure": {"cell": {"a": 8.905, "c": 4.532}, "sites": [["Zr", "8i", 0.3276, 0, 0], ["Ag", "2a", 0, 0, 0], ["Ag", "8h", 0.333, 0.333, 0]], "relaxed_in": "r²SCAN", "starting_structure": "a calculated one from the Alexandria database"}, "values": {"sites": {"Zr": {"Vzz_1e21_V_per_m2": 1.71, "asymmetry": 0.19, "Vzz_axis": "at right angles to c (towards a neighbouring Ag)", "isotope": "91Zr", "quadrupole_coupling_size_MHz": 7.29, "highest_NQR_line_MHz": 2.17}, "Ag1": {"Vzz_1e21_V_per_m2": -5.42, "asymmetry": 0.0}, "Ag2": {"Vzz_1e21_V_per_m2": 3.41, "asymmetry": 0.64}}}, "ground_state": {"method": "r²SCAN", "program": "dft", "energy_above_hull_meV_per_atom": 120, "magnetic_order": "none"}, "notes_on_the_results": {"notes": ["At Ag1 and Ag2, a coarser mesh of k-points may change the gradient by up to a quarter, or by 0.04 × 10²¹ V/m² where it is small."]}, "run_times": {"this_property": ["r²SCAN single point with electric field gradients (9 atoms, 2,187 k-points): 8 s on 16 vCPUs (AMD EPYC).", "r²SCAN single point with electric field gradients (9 atoms, 1,029 k-points): 30 s on 4 vCPUs (Intel Xeon).", "Together these used 4.1 vCPU-minutes."]}}